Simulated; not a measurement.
{"formula": "C14H14CdN2O5S2", "space_group": "C2/c", "property": "spin–orbit splittings at the band edges", "method": {"name": "r²SCAN with spin–orbit coupling", "program": "dft", "known_error": "In our tests on 11 semiconductors with no atom heavier than tellurium, r²SCAN's split-off energies were typically 5% under the measured ones (in Carrier and Wei, arXiv:cond-mat/0403409), while its gaps are usually too narrow, and its spin splittings have had only one test against measurement (Sakano et al., arXiv:1205.3005)."}, "notes": ["The bands, and so the gap, were made self-consistent with spin–orbit coupling, with no atom moved.", "The crystal has an inversion, which with time reversal keeps every level twofold, so no band's spins are split.", "Coordinates of k are in the reciprocal axes of the conventional cell.", "The remaining notes are on the crystal's structure and ground state.", "The gap in r²SCAN+rVV10 is typically 20 to 30% too narrow, by our tests."], "values": {"r²SCAN_gap_without_the_coupling_eV": 3.32, "r²SCAN_gap_with_the_coupling_eV": 3.32, "valence_top_at": "near k = (0.02, 0.4, 0)", "conduction_bottom_at": "zone-boundary point k = (1, 0, 0)", "valence_spin_splitting_meV": 0, "valence_spin_splitting_coefficient_α_eV_Å": 0, "conduction_spin_splitting_meV": 0, "conduction_spin_splitting_coefficient_α_eV_Å": 0}, "structure": {"cell": {"a": 21.409, "b": 6.562, "c": 15.482, "beta": 133.46}, "sites": [["N", "8f", 0.0626, 0.2132, 0.1743], ["H", "8f", 0.045, 0.2496, 0.8132], ["H", "8f", 0.0616, 0.0961, 0.6505], ["H", "8f", 0.0694, 0.4746, 0.692], ["H", "8f", 0.1466, 0.0735, 0.5945], ["H", "8f", 0.154, 0.4233, 0.64], ["H", "8f", 0.2238, 0.041, 0.442], ["H", "8f", 0.255, 0.3832, 0.6442], ["Cd", "4e", 0, 0.1962, 0.25], ["C", "8f", 0.0838, 0.0495, 0.1471], ["C", "8f", 0.0876, 0.3964, 0.1695], ["C", "8f", 0.1318, 0.0616, 0.1179], ["C", "8f", 0.1354, 0.4239, 0.1404], ["C", "8f", 0.1452, 0.3831, 0.4547], ["C", "8f", 0.1601, 0.2528, 0.1159], ["C", "8f", 0.2296, 0.473, 0.5666], ["O", "4e", 0, 0.8429, 0.25], ["O", "8f", 0.086, 0.4964, 0.3713], ["O", "8f", 0.14, 0.1913, 0.4505], ["S", "8f", 0.2262, 0.2604, 0.088]], "relaxed_in": "r²SCAN+rVV10", "starting_structure": "a measured one from the Crystallography Open Database"}, "ground_state": {"method": "r²SCAN+rVV10", "program": "dft", "energy_above_hull_meV_per_atom": 204, "magnetic_order": "none"}, "notes_on_the_results": {"notes": ["Without the coupling, neither edge is a threefold level that lies clear of the other bands, so no split-off energy is given."]}, "run_times": {"this_property": ["r²SCAN single point, 2 runs (76 atoms): 12 s (24 k-points) and 17 s (48 k-points) on 16 vCPUs (AMD EPYC).", "r²SCAN single point with band energies, 3 runs (76 atoms, 24 k-points): from 19 s (bands at 15 k-points) to 32 s (bands at 60 k-points) on 16 vCPUs (AMD EPYC), summing to 73 s.", "r²SCAN+SOC single point with band energies (76 atoms, 24 k-points, with a search for the band edges over many further k-points): 52 s on 16 vCPUs (AMD EPYC).", "Together these used 41 vCPU-minutes."]}}